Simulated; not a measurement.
{"formula": "K3Er3SnS8", "space_group": "R-3m", "property": "electric field gradients and quadrupole couplings", "method": {"name": "r²SCAN+rVV10", "program": "our DFT code", "known_error": "In our tests on 74 crystals, 83 quadrupole couplings of various elements lay typically 10% from the measured ones, and within 25% four times in five, though small ones can be far off."}, "notes": ["The gradients are for atoms at rest. Vzz is the tensor's principal value of largest size. A coupling is the size of eQVzz/h, for the isotope's tabulated quadrupole moment Q (Stone, IAEA, INDC(NDS)-0833, 2021). A site's number counts its element's sites in the structure's order.", "Spin–orbit coupling is left out, which can move the gradients at and beside Sn. In our tests it moved some heavy elements' by next to nothing, and Bi's in Bi₂Se₃ by over half.", "Any hyperfine field from the 4f moments of Er is left out.", "The remaining notes are on the crystal's structure and ground state.", "Er is calculated as trivalent, with its 4f electrons held in the core, so their moment and levels are left out. Its PAW file is pslibrary's, regenerated with an added f projector that was set by agreement with VASP.", "The ground state's values with spin–orbit coupling are our DFT code's without it, plus the changes that VASP finds in r²SCAN, since our DFT code can't add it with our PAW files that hold 4f electrons in the core."], "caution": "The crystal's structure or ground state is in some doubt; see the notes after the results.", "values": {"sites": {"K": {"Vzz_1e21_V_per_m2": -2.26, "asymmetry": 0.31, "Vzz_axis": "along c", "isotope": "39K", "quadrupole_coupling_size_MHz": 3.29, "highest_NQR_line_MHz": 1.67}, "Er": {"Vzz_1e21_V_per_m2": null}, "Sn": {"Vzz_1e21_V_per_m2": -0.84, "asymmetry": 0.0}, "S1": {"Vzz_1e21_V_per_m2": 0.67, "asymmetry": 0.0, "isotope": "33S", "quadrupole_coupling_size_MHz": 1.12, "highest_NQR_line_MHz": 0.562}, "S2": {"Vzz_1e21_V_per_m2": 9.34, "asymmetry": 0.04, "isotope": "33S", "quadrupole_coupling_size_MHz": 15.7, "highest_NQR_line_MHz": 7.84}}}, "structure": {"cell": {"a": 7.816, "c": 22.202}, "sites": [["K", "9d", 0.5, 0, 0.5], ["Er", "9e", 0.5, 0, 0], ["Sn", "3a", 0, 0, 0], ["S", "6c", 0, 0, 0.2666], ["S", "18h", 0.1598, 0.8402, 0.0654]], "relaxed_in": "r²SCAN+rVV10", "starting_structure": "a calculated one from the Alexandria database"}, "ground_state": {"method": "r²SCAN+rVV10", "program": "our DFT code", "energy_above_hull_meV_per_atom": 22, "magnetic_order_without_4f_moments": "none"}, "notes_on_the_results": {"notes": ["In 10²¹ V/m², Vzz comes out as +6.35 (asymmetry 0.04) at Er. That isn't given as a value, since the 4f electrons are frozen as a round shell, which leaves out their own gradient.", "The remaining notes are on the crystal's structure and ground state.", "At its size, the gap in r²SCAN+rVV10 is typically 20 to 40% too narrow, by our tests, and can be under half the real one."]}, "run_times": {"this_property": ["Our DFT code, r²SCAN+rVV10 single point with electric field gradients (15 atoms, 100 k-points): 60 s on 4 vCPUs (Intel Xeon)."]}}